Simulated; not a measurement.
{"formula": "P4S3", "space_group": "Pnma", "property": "effective masses", "method": {"name": "r²SCAN+rVV10 without spin–orbit coupling or phonons, as the bare bands' conductivity masses, averaged over each edge's carriers at 300 K", "program": "The DFT code and BoltzTraP2 26.3.1"}, "notes": ["A carrier's mass is the harmonic mean over directions.", "The distance to the next band is the least at one k-point, among the states within 0.1 eV of the edge.", "Coordinates of k are in the reciprocal axes of the conventional cell.", "The remaining notes are on the crystal's structure and ground state.", "In a crystal of molecules, the gap in r²SCAN+rVV10 was typically 35 to 45% narrower than by G₀W₀ in our tests."], "caution": "Some of these results are doubtful; see the notes after them.", "values": {"electron_mass_mₑ": 1.3, "electron_masses_by_direction_mₑ": {"along c": 0.71, "along a": 2.0, "along b": 2.4}, "electron_density_of_states_mass_mₑ": 2.3, "effective_density_of_conduction_states_at_300_K_per_cm3": 8.5e+19, "conduction_bottom_at": "zone-boundary point k = (0.5, 0, 0.5)", "distance_to_the_next_conduction_band_eV": 0.0, "hole_mass_mₑ": 3.5, "hole_masses_by_direction_mₑ": {"along b": 2.4, "along c": 3.9, "along a": 5.5}, "hole_density_of_states_mass_mₑ": 10, "effective_density_of_valence_states_at_300_K_per_cm3": 8.3e+20, "valence_top_at": "zone-boundary point k = (0, 0, 0.5)", "distance_to_the_next_valence_band_eV": 0.0}, "structure": {"cell": {"a": 10.842, "b": 9.792, "c": 6.415}, "sites": [["P", "4c", 0.0825, 0.25, 0.1072], ["P", "4c", 0.3314, 0.25, 0.6827], ["P", "8d", 0.0681, 0.635, 0.7313], ["S", "4c", 0.5254, 0.25, 0.7058], ["S", "8d", 0.1912, 0.5854, 0.9731]], "relaxed_in": "r²SCAN+rVV10", "starting_structure": "a calculated one from the Materials Project"}, "ground_state": {"method": "r²SCAN+rVV10", "program": "dft", "energy_above_hull_meV_per_atom": 4, "magnetic_order": "none"}, "notes_on_the_results": {"notes": ["Two bands meet at the conduction bottom, to within 5 meV.", "Two bands meet at the valence top, to within 5 meV.", "HSE06 puts the valence top near k = (0.38, 0.34, 0.47), so the holes' masses may differ from these."], "on_the_method": {"known_error": "We have no test on crystals of molecules or on bands as narrow as its holes', whose masses depend strongly on the functional, and whose real carriers often hop as small polarons."}}, "run_times": {"this_property": ["r²SCAN+rVV10 single point with band energies, 6 runs (28 atoms, 16 k-points): from 5 s (bands at 24 k-points) to 51 s (bands at 320 k-points) on 16 vCPUs (AMD EPYC), summing to 2.9 min.", "r²SCAN+rVV10 single point with band energies (28 atoms, 16 k-points, bands at 1 k-point): 14 s on 4 vCPUs (AMD EPYC).", "BoltzTraP2, band interpolation and Boltzmann transport (28 atoms, 12 bands, 500 irreducible k-points): 13 s on 4 vCPUs (AMD EPYC).", "Together these used 49 vCPU-minutes."]}}